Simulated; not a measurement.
{"formula": "Ca(OH)Cl", "space_group": "P6_3mc", "property": "point defect", "of": {"defect": "F on O's site"}, "method": {"name": "r²SCAN supercell at one k-point, searched from several starting structures in PBEsol, corrected for its size, and set against HSE06's band edges", "program": "VASP 6.6.1, with our DFT code for the band edges and the permittivity, and pydefect 0.10.1 for the correction"}, "notes": ["Charges from +1 to −1 were calculated, in a supercell of 56 atoms whose images lie 10.2 Å apart. There, at one mean-value k-point, away from Γ, VASP relaxed 13 defect structures with PBEsol, and then, with r²SCAN, the best at each charge that the defect held. A relaxation stops, often at its first step in the second functional, once it is predicted to gain under 4 meV more in the first or 8 meV in the second, and that gain is counted. One that runs out of steps may have up to 50 meV left. The size correction (after Kumagai and Oba) uses a static permittivity of 6.2 to 7.0 by axis.", "The remaining notes are on the crystal's structure and ground state.", "The gap in r²SCAN is typically 20 to 30% too narrow, by our tests."], "caution": "Some of these results are doubtful; see the notes after them.", "structure": {"cell": {"a": 3.866, "c": 9.81}, "sites": [["Ca", "2b", "1/3", "2/3", 0], ["O", "2a", 0, 0, 0.0667], ["H", "2a", 0, 0, 0.1652], ["Cl", "2b", "1/3", "2/3", 0.3164]], "relaxed_in": "r²SCAN", "starting_structure": "a calculated one from the Materials Project"}, "values": {"host_band_gap_eV": 6.89, "stable_charges": [1, -1], "transition_levels": [{"charges": "+1/-1", "above_valence_band_eV": 4.02, "below_conduction_band_eV": 2.88}], "formation_energy_with_fermi_level_at_valence_band_top_eV": {"+1": -1.4, "0": 3.25, "-1": 6.64}, "formation_energy_with_fermi_level_in_mid_gap_eV": 2.05, "growth_for_these_energies": {"favours_the_defect": "most", "chemical_potentials_from_elements_at_0_K_eV": {"F": -3.62, "O": -1.75}, "in_equilibrium_with": ["H₂ gas at 1000 K and 1 bar", "solid CaClF from the Materials Project"]}}, "ground_state": {"method": "r²SCAN", "program": "our DFT code", "energy_above_hull_meV_per_atom": 0, "magnetic_order": "none"}, "notes_on_the_results": {"notes": ["Aligned by the mean electrostatic potential, HSE06's valence-band top lies 0.62 eV below r²SCAN's, and its conduction-band bottom 0.17 eV above r²SCAN's, whose gap is 6.11 eV with the supercell's settings. Unless it is said below, a deep level stays put while those edges move, so its depth changes by that edge's shift.", "The level (+1/−1) takes more than one electron at once (negative U), and there the charge 0 lies 0.63 eV higher.", "At a charge of +1, it has 3 Ca at 2.23 to 2.27 Å, where O had 1 H at 0.97 Å and 3 Ca at 2.33 Å (of which 1 H is now 3.05 Å away), and one H atom has moved 3.0 Å away from the defect's site. At a charge of −1, it has 3 Ca at 2.18 to 2.31 Å and 1 H at 2.51 Å, where O had 1 H at 0.97 Å and 3 Ca at 2.33 Å, and lies 0.3 Å off the site, and one H atom has moved 2.3 Å off its site.", "Cl₂, F₂, H₂ and O₂ are taken as no richer than at 1000 K and 1 bar, and all else is at 0 K. With the Fermi level less than 1.40 eV above the valence-band top, or less than 0.25 eV below the conduction-band bottom, its energy is below zero, so it would form until it had pushed the Fermi level back. The supercell's shape and volume were held, and the strain around this F reaches its images, so the formation energies may be too high or too low.", "Only the nearest neighbours are listed, so longer bonds may be left out. HSE06 often makes so wide a gap too narrow, by a few tenths of an eV or, in the widest, by over 2 eV, so levels may lie further from one edge or both than is given, and one just inside the true gap may be missed. The edges' error also passes into the formation energies of charged states, and of those with a shallow or localised carrier."], "on_the_method": {"known_error": "Twenty donors' levels were 0.15 eV from measured ones on average, but the seven deeper than 0.1 eV were 0.4 off and the worst 1.4; formation energies were 0.5 eV off for Schottky and Frenkel pairs, nearly all in halides, and a like calculation of neutral oxygen vacancies was 0.8 eV off."}}, "run_times": {"this_property": ["Our DFT code, r²SCAN single point (8 atoms, 108 k-points): 7 s on 4 vCPUs (Intel Xeon).", "Our DFT code, HSE06 single point with band energies (8 atoms, 50 k-points, bands at 1 k-point): 7 s on 16 vCPUs (AMD EPYC).", "Our DFT code, r²SCAN single point with band energies (8 atoms, 192 k-points, bands at 4 k-points): 8 s on 4 vCPUs (Intel Xeon).", "Our DFT code, r²SCAN DFPT Γ-point phonons, permittivity and Born charges with their ground state (8 atoms, 108 k-points, further k-points of its own for the field's response): 23 s on 4 vCPUs (AMD EPYC).", "pydefect, finite-size charge corrections, 11 runs: 1 to 4 s each on 4 vCPUs, summing to 29 s.", "Its runs, timed or not, include those on the perfect crystal, and any on an element, but not those behind its hull of competing phases."]}}